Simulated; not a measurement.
{"formula": "La2Ag6Al3", "space_group": "P-62m", "property": "plasma frequency and Fermi velocity", "method": {"name": "r²SCAN", "program": "The DFT code and BoltzTraP2 26.3.1", "known_error": "In our tests on 28 metals, its plasma frequencies missed the measured ones by 13% in the median and were mostly too high, most of all in the magnets Fe and FeSn, at 1.7 and 2.6 times the measured."}, "notes": ["BoltzTraP2 interpolated the bands from 96 irreducible k-points. The sums over the Fermi surface are at 300 K, without spin–orbit coupling. The plasma frequency is Drude's, unscreened. All electrons are taken to have one mean free path λ, which isn't calculated. Correlations that make electrons heavier are left out."], "values": {"plasma_frequency_eV": 3.42, "rms_fermi_velocity_1e5_m_per_s": 4.85, "resistivity_times_mean_free_path_1e-16_ohm_m2": 21.2, "lowest_plasma_frequency_eV": 3.04, "highest_plasma_frequency_eV": 4.07, "resistivity_times_mean_free_path_along_best_axis_1e-16_ohm_m2": 15.2, "resistivity_times_mean_free_path_along_worst_axis_1e-16_ohm_m2": 26.5}, "structure": {"cell": {"a": 7.845, "c": 4.477}, "sites": [["La", "2c", "1/3", "2/3", 0], ["Ag", "3f", 0.2035, 0, 0], ["Ag", "3g", 0.7063, 0, 0.5], ["Al", "3g", 0.3742, 0, 0.5]], "relaxed_in": "r²SCAN", "starting_structure": "a calculated one from the Alexandria database"}, "ground_state": {"method": "r²SCAN", "program": "dft", "energy_above_hull_meV_per_atom": 96, "magnetic_order": "none"}, "notes_on_the_results": {"notes": ["The plasma frequency is 3.04 eV in the ab plane and 4.07 along c, with a root mean square of 3.42. On their own k-mesh, these sums have 0.41 states per eV and atom at the Fermi level.", "The resistivity times λ is 26.5 × 10⁻¹⁶ Ω m² in the ab plane and 15.2 along c, with a harmonic mean of 21.2."]}, "run_times": {"this_property": ["r²SCAN single point with band energies (11 atoms, 225 k-points, bands at 42 k-points): 28 s on 4 vCPUs (AMD EPYC).", "r²SCAN single point with band energies, 2 runs (11 atoms, 225 k-points): 14 s (bands at 96 k-points) and 31 s (bands at 320 k-points) on 16 vCPUs (AMD EPYC).", "BoltzTraP2, band interpolation and Boltzmann transport, 2 runs (11 atoms, 7 bands): 4 s (42 irreducible k-points) and 4 s (96 irreducible k-points) on 4 vCPUs (Intel Xeon).", "Together these used 14 vCPU-minutes."]}}